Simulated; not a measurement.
{"step": "SiH2Cl2* → SiHCl2* + H*", "covered_by": "Cl*, 7 in the cell, or 7.2 a nm²", "face": "CsCl-type RuSi(110)", "about": "Part of a network of reactions for the thermal atomic layer deposition of RuSi on itself. The slab was cut from the crystal at rev-vdW-DF2's lattice (a = 2.931 Å), and is 6.3 Å thick, with its lowest 50% of atoms held and Ru and Si outermost. In rev-vdW-DF2 it had the lowest surface energy of 8 endings of 5 low-index faces that aren't polar, each in its smallest cell, at chemical potentials midway between those of the film's equilibria with its two neighbouring solids. In rev-vdW-DF2's tests of this slab with Cl, CO and an adatom, a finer k-mesh than the energies' moved an energy of adsorption by up to 0.03 eV (1.5%), a wider cell (where the site was the same) by 0.02 eV (1.1%), and more held layers by 0.04 eV (2.2%), where the percentages are of those energies' mean size. The film is taken to be this form of the crystal, though it may grow in another, or be amorphous.", "method": "Plane-wave PAW DFT in our DFT code. rev-vdW-DF2 made the structures and vibrations, from starts that learned potentials proposed, and r²SCAN+rVV10, optB88-vdW and RPBE are single points on those structures. optB88-vdW is close kin to rev-vdW-DF2, so their agreement shows little. RPBE has no dispersion, so it binds large fragments too weakly, to the slab and to each other. A star marks what is adsorbed. Energies are electronic, with no zero-point energy unless they say so. PET-MAD ran with D3 dispersion. The slab is Ru32Si32, with its lowest 32 atoms held, in a cell of 0.97 nm² by 22.5 Å, with a dipole correction. Its k-mesh is 2×2 shifted for structures and 3×3 for energies, which are extrapolated from a Gaussian smearing of 0.2 eV. Each energy had a search for lower electronic states. rev-vdW-DF2's also tested for a magnet, and the other methods have spin only where it found one. In a bond or a structure the slab's atoms are marked (s) and the layer's (l), and z is from the slab's highest atom under the layer alone. Atoms count as bonded within 1.22 times the sum of their covalent radii plus 0.1 Å, and hollows of different stacking aren't told apart. Wavenumbers are with the slab held still, so by the reduced mass the stretch of a bond to one of its atoms is too low, by up to about half where that atom is much the lighter. The layer is held still too, so the stretch of a heavy atom's bond to one of its light atoms can be several times too low. The layer's copies are spectators, and whatever the equation names is added to them. Every structure has that same count, which stay whole on the slab but are arranged anew, and its energy is taken against the layer alone, as its own search arranged it, which needn't be the lowest way. What is added can squeeze the spectators into the rest of a small cell, which can cost more than on a wide face at this coverage. Only a metal atom that is added, bare or in a complex, may bond to spectators, and not if one of its ligands is their like. Any other bond to one counts as another species, and so as another step. Whether such a layer would form, or last at a process's temperature, isn't tested here. Each reactant and product is at its lowest found, in a cell of its own with the whole layer. But SiH2Cl2* was sought by landing the free molecule, so a lower form may lie behind a barrier. A path may pass through such a form, and the values still count from the given one.", "the_layer_alone_in_rev-vdW-DF2": {"copies_by_their_bonds": {"Cl to 1 Ru and 1 Si": 4, "Cl to 1 Ru": 1, "Cl to 2 Ru and 1 Si": 1, "Cl to 1 Si": 1}}, "search": "The learned potential PET-MAD began 18 scans and 40 guesses with the bonds half made, tried tops in 32 further arrangements of the spectators, and refined the lowest. DFT tried 3 of its lowest paths, and a lower one may exist. Moves between sites, of the spectators too, are taken to be faster than the step.", "known_errors": ["Against 15 barriers of small molecules on Ru, Rh, Ir and NiAl, derived from measurements (three are those of functionals that match molecular beams, one of them RPBE), the mean absolute error was 0.41 eV (46% of the mean size) in rev-vdW-DF2, 0.50 (55%) in r²SCAN+rVV10, 0.35 (39%) in optB88-vdW and 0.16 (18%) in RPBE. On average rev-vdW-DF2 put the 7 from the gas 0.56 eV (77%) too low, the 5 splittings on the surface 0.29 eV (31%) too low and the 3 recombinations 0.28 eV (22%) too high. In rev-vdW-DF2, 29 differences between them of over 0.2 eV (0.87 on average) were 58% off, and 86% had the right sign. So rev-vdW-DF2 missed our pass mark (0.2 eV and 25%, with differences under 50% off and 85% right in sign). RPBE met it. Trends between faces are barely tested. No measured case had a halogen, a precursor or a large ligand, or was on Mo or a silicide.", "That check is of clean faces. Among spectators only two values were checked, water's binding among O on Ru and CO's barrier to burning among O on Rh (with 0.44 of a layer, against the measured 0.5), and the mean absolute error was 0.18 eV (20% of the mean size) in rev-vdW-DF2, 0.33 (37%) in r²SCAN+rVV10, 0.18 (21%) in optB88-vdW and 0.27 (30%) in RPBE. These are too few for a pass.", "A lower arrangement may exist. A fragment that is no step's reactant has seldom had such a start.", "Of 161 random states and tops on covered faces, a search twice as long from another seed found one lower by over 0.1 eV for 29 (18%), by 1.12 eV at most, and only a higher one for 25. It found one for 1 of the 2 that had none.", "In 14 random cases with no spin in the narrower cells, VASP's r²SCAN+rVV10 gave the saddles' heights over their two ends within 0.008 eV of this program's on average (1.0% of their mean size), and 0.04 eV at worst."], "outcome": "The top is a saddle that was converged on DFT's forces, with a negative curvature along its mode. DFT relaxations from its two sides gave the structures before and after it. Those could stop at 0.05 eV/Å, so either may be a shelf and no true minimum.", "top_above_the_reactants_eV": {"covered": {"rev-vdW-DF2": 0.36, "r²SCAN+rVV10": 0.46, "optB88-vdW": 0.2, "RPBE": 0.2, "range": "0.26 eV, 85% of their mean size (0.26 eV without RPBE)"}, "clean": {"rev-vdW-DF2": 0.29, "r²SCAN+rVV10": 0.39, "optB88-vdW": 0.28, "RPBE": 0.33}}, "top_above_the_free_molecule_eV": {"covered": {"rev-vdW-DF2": -0.24, "r²SCAN+rVV10": -0.2, "optB88-vdW": -0.26, "RPBE": 1.21, "range": "1.47 eV, 308% of their mean size (0.06 eV without RPBE)", "signs": "differ, but only by RPBE's"}, "clean": {"rev-vdW-DF2": -1.4, "r²SCAN+rVV10": -1.51, "optB88-vdW": -1.23, "RPBE": -0.46}}, "top_above_the_products_eV": {"covered": {"rev-vdW-DF2": 0.34, "r²SCAN+rVV10": 0.43, "optB88-vdW": 0.2, "RPBE": 0.15, "range": "0.28 eV, 100% of their mean size (0.23 eV without RPBE)"}, "clean": {"rev-vdW-DF2": 0.34, "r²SCAN+rVV10": 0.39, "optB88-vdW": 0.37, "RPBE": 0.37}}, "reaction_energy_eV": {"covered": {"rev-vdW-DF2": 0.02, "r²SCAN+rVV10": 0.03, "optB88-vdW": -0.01, "RPBE": 0.06, "range": "0.07 eV, of values near zero (0.04 eV without RPBE)", "signs": "too near zero to tell"}, "clean": {"rev-vdW-DF2": -0.05, "r²SCAN+rVV10": 0.0, "optB88-vdW": -0.08, "RPBE": -0.04}}, "rise_of_the_top_from_the_clean_face_eV": {"rev-vdW-DF2": 1.16, "r²SCAN+rVV10": 1.31, "optB88-vdW": 0.97, "RPBE": 1.67, "range": "0.70 eV, 55% of their mean size (0.34 eV without RPBE)", "signs": "agree"}, "entrance": {"about": "A rough estimate of what it costs to get through the layer. PET-MAD pressed the molecule through the layer onto the slab and lifted it off in several ways, and DFT relaxed only the highest point of the lowest one or two, with the height of its centre held and springs that keep its bonds from stretching far, which can raise it. A point whose layer then moved by over 0.8 Å is passed over, so the easiest way in may be lower. It lay 3.0 Å from the slab. That is no saddle, it includes any rearranging of the layer, and the factor has no entropy. The layer moved by up to 0.6 Å in that relaxation, so a point further in may lie higher.", "above_the_free_molecule_eV": {"r²SCAN+rVV10": 0.12, "optB88-vdW": 0.17, "RPBE": 0.94, "signs": "agree"}, "°C": [200, 300, 400], "log10_Boltzmann_factor": {"rev-vdW-DF2": [-1.7, -1.4, -1.2], "r²SCAN+rVV10": [-1.3, -1.0, -0.9], "optB88-vdW": [-1.9, -1.5, -1.3], "RPBE": [-10.0, -8.2, -7.0], "range": [8.7, 7.2, 6.1], "range_without_RPBE": [0.6, 0.5, 0.4]}}, "rates": {"about": "By transition-state theory, at kT/h over the highest in free energy of the top and the two sides, with no tunnelling, diffusion or count of equivalent paths. Where two fragments meet, a constant is per site, and is to be multiplied by both coverages. The adsorbate's atoms vibrate harmonically on a rigid slab, with imaginary modes and those under 50 cm⁻¹ raised to that, which understates the entropy of what is loosely bound. They leave out the layer's own vibrations and the entropy of its arrangements.", "°C": [200, 300, 400], "forward": {"rev-vdW-DF2_zero_point_change_to_the_top_eV": -0.06, "rev-vdW-DF2_prefactor_over_the_top_at_300_°C_per_s": "8.8e+12", "log10_rate_constant_per_s": {"rev-vdW-DF2": [9.7, 10.3, 10.8], "r²SCAN+rVV10": [8.6, 9.4, 10.0], "optB88-vdW": [11.4, 11.7, 12.0], "RPBE": [11.3, 11.7, 11.9], "range": [2.8, 2.3, 2.0], "range_without_RPBE": [2.8, 2.3, 2.0]}}, "backward": {"rev-vdW-DF2_zero_point_change_to_the_top_eV": -0.04, "rev-vdW-DF2_prefactor_over_the_top_at_300_°C_per_s": "7.7e+12", "log10_rate_constant_per_s": {"rev-vdW-DF2": [9.6, 10.2, 10.7], "r²SCAN+rVV10": [8.7, 9.4, 10.0], "optB88-vdW": [11.0, 11.4, 11.7], "RPBE": [11.7, 11.9, 12.1], "range": [3.0, 2.5, 2.1], "range_without_RPBE": [2.3, 2.0, 1.7]}}, "from_the_gas": {"about": "Of an ideal gas that is trapped at every collision, and then either leaves or takes this step, on 15 sites a nm². It assumes a free way to where the path begins, which may be a ready hole in the layer, so the real chance may be orders of magnitude lower, as by the entrance's factor.", "collisions_per_site_and_s_at_10_Pa": [8000.0, 7300.0, 6700.0], "log10_chance_per_collision_if_the_way_in_is_free": {"rev-vdW-DF2": [-1.9, -2.3, -2.6], "r²SCAN+rVV10": [-2.3, -2.6, -2.8], "optB88-vdW": [-1.7, -2.1, -2.4], "RPBE": [-17.4, -15.1, -13.4], "range": [15.7, 13.0, 11.0], "range_without_RPBE": [0.6, 0.5, 0.4]}}}, "in_rev-vdW-DF2": {"apart": {"SiH2Cl2*": "Si to 2 Ru; H to 1 Ru (×2)", "SiHCl2*": "Si to 2 Ru; H to 1 Ru", "H*": "H to 1 Ru and 1 Si"}, "along_the_path": {"before": {"eV_against_the_top_on_the_structures_mesh": -0.31, "parting_Si2–H3_Å": 1.73, "bonded": "Si to 2 Ru; H to 1 Ru (×2)"}, "top": {"eV_against_the_top_on_the_structures_mesh": 0.0, "parting_Si2–H3_Å": 2.79, "bonded": "Si to 2 Ru and 1 Si; H to 1 Ru (×2)"}, "after": {"eV_against_the_top_on_the_structures_mesh": -0.02, "parting_Si2–H3_Å": 3.01, "bonded": "Si to 2 Ru and 1 Si; H to 2 Ru and 1 Si; H to 1 Ru"}}, "at_the_top": {"bonds_to_the_slab_Å": {"Si2–Ru(s)": [2.4, 2.53], "Si2–Si(s)": [2.89], "H3–Ru(s)": [1.68], "H4–Ru(s)": [1.68]}, "own_bonds_Å": {"Cl1–Si2": 2.05, "Si2–H4": 1.75, "Si2–Cl5": 2.08}, "bader_charge_e": -0.06, "bader_charges_e": {"Cl1": -0.7, "Si2": 1.9, "H3": -0.2, "H4": -0.36, "Cl5": -0.7}, "work_function_eV": {"the_layer_alone": 5.92, "with_it": 5.98}, "wavenumbers_cm-1": "345i 83 110 121 137 141 235 263 470 504 543 581 1023 1654 1755", "to_the_nearest_spectators_Å": ["H4–Cl(l) 2.67", "Cl5–Cl(l) 3.18", "Cl1–Cl(l) 3.27"], "structure_Å": "Cl1 0.00 0.00 2.95; Si2 -1.05 0.92 1.45; H3 -2.10 -1.50 0.56; H4 0.10 2.19 1.12; Cl5 -2.19 2.28 2.54; Si(s) -2.64 1.99 -0.72; Ru(s) 0.12 1.96 -0.54; Ru(s) -1.78 -0.24 -0.51; Cl(l) 2.53 2.42 2.22; Cl(l) -4.83 3.56 1.33; Cl(l) -0.94 -3.04 2.19"}}, "notes": ["In RPBE the reactant lies above the free molecule at this structure, so barriers and rates from that state mean little there."], "doubts": ["Some of these results are doubtful; see the notes after them."], "notes_on_the_results": {"doubts": ["In rev-vdW-DF2 1 of 2 starts of SiH2Cl2* on the clean face didn't stay as they were. The lowest of those became SiHCl2* + H*, 0.47 eV above the given state, which may be short-lived.", "On PET-MAD 55 of 112 starts of SiH2Cl2* on the clean face broke up, so it may split as it lands. Its state is only the lowest that stayed whole.", "In rev-vdW-DF2 1 of 5 starts of SiHCl2* didn't stay as they were. The lowest of those bonded to a spectator, or changed or pushed off one, 0.12 eV above the given state.", "The top, with the layer, moves an atom of the slab by about 0.87 Å, so it doesn't simply lie on the face as that was cut."]}, "run_times": ["a search for a fragment's layers with the learned potential PET-MAD (80 atoms): 1,948 s on 16 vCPUs (AMD EPYC).", "anneals by molecular dynamics, and relaxations with a learned potential, and not DFT (71 atoms): 162 s on one shared H100.", "relaxations with a learned potential, and not DFT (71 atoms): 2 s on one shared H100.", "rev-vdW-DF2 relaxation of a slab in our DFT code, 5 runs (71 atoms): 51 to 118 s each on 16 vCPUs (AMD EPYC).", "rev-vdW-DF2 single point on a slab in our DFT code, with a search for lower electronic states, 3 runs (71 to 76 atoms): 15 to 266 s each on 16 vCPUs (AMD EPYC, Intel Xeon).", "a search for a fragment's poses with the learned potential PET-MAD (69 atoms): 627 s on 16 vCPUs (AMD EPYC).", "a search for a step's saddles with the learned potential PET-MAD, 2 runs (69 to 76 atoms): 680 to 1,450 s each on 16 vCPUs (AMD EPYC, Intel Xeon).", "a search for a fragment's poses among spectators with the learned potential PET-MAD (76 atoms): 875 s on 16 vCPUs (AMD EPYC).", "rev-vdW-DF2 search for a saddle and its ends in our DFT code, with the learned potential PET-MAD choosing the steps (76 atoms): 629 s on 16 vCPUs (Intel Xeon).", "r²SCAN+rVV10 single point on a slab in our DFT code, with a search for lower electronic states, 2 runs (71 to 76 atoms): 88 to 106 s each on 16 vCPUs (AMD EPYC).", "optB88-vdW single point on a slab in our DFT code, with a search for lower electronic states, 2 runs (71 to 76 atoms): 30 to 42 s each on 16 vCPUs (AMD EPYC).", "RPBE single point on a slab in our DFT code, with a search for lower electronic states, 2 runs (71 to 76 atoms): 32 to 63 s each on 16 vCPUs (AMD EPYC, Intel Xeon).", "rev-vdW-DF2 force constants of an adsorbate by finite differences in our DFT code (76 atoms): 275 s on 16 vCPUs (AMD EPYC)."]}